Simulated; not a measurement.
{"formula": "K3Mn2I2Cl5", "space_group": "I4/mmm", "property": "electric field gradients and quadrupole couplings", "method": {"name": "r²SCAN+U+rVV10 (U = 1.7 eV on Mn)", "program": "dft", "known_error": "In our tests on 74 crystals, none a known magnet or with a U, 83 quadrupole couplings lay typically 10% from the measured ones, but small ones can be far off, and in four salts with nearly degenerate d orbitals Fe's Mössbauer splittings were mostly 1.6 to 3 times too large."}, "notes": ["The gradients are for atoms at rest. Vzz is the tensor's principal value of largest size. A coupling is the size of eQVzz/h, for the isotope's tabulated quadrupole moment Q (Stone, IAEA, INDC(NDS)-0833, 2021). A site's number counts its element's sites in the structure's order.", "Spin–orbit coupling is left out, which can move the gradients at and beside I. In our tests it moved some heavy elements' by next to nothing, and Bi's in Bi₂Se₃ by over half.", "The gradients are those of the magnetic state, whose order, uneven filling of the orbitals or slight distortion can give a site a gradient or an asymmetry that the structure's symmetry forbids. Where it makes a site's atoms differ, the largest is given. An NQR line leaves out the hyperfine field of that order, which would split it.", "The remaining notes are on the crystal's structure and ground state.", "In our tests on five chlorides and bromides, the gap in r²SCAN with a U was up to 1.5 eV too narrow.", "With spin–orbit coupling a gap in r²SCAN+U+rVV10 is usually too narrow, so it needn't be nearer the real one than the gap without.", "r²SCAN+U+rVV10 can choose the wrong magnetic order, or give one to a crystal that really has none."], "structure": {"cell": {"a": 5.034, "c": 27.229}, "sites": [["K", "2a", 0, 0, 0], ["K", "4e", 0, 0, 0.1701], ["Mn", "4e", 0, 0, 0.4068], ["I", "4e", 0, 0, 0.3018], ["Cl", "2b", 0, 0, 0.5], ["Cl", "8g", 0, 0.5, 0.0889]], "relaxed_in": "r²SCAN+U+rVV10 (U = 1.7 eV on Mn)", "starting_structure": "a calculated one from the Alexandria database"}, "values": {"sites": {"K1": {"Vzz_1e21_V_per_m2": 0.181, "asymmetry": 0.0, "isotope": "39K", "quadrupole_coupling_size_MHz": 0.264, "highest_NQR_line_MHz": 0.132}, "K2": {"Vzz_1e21_V_per_m2": 0.195, "asymmetry": 0.0, "isotope": "39K", "quadrupole_coupling_size_MHz": 0.284, "highest_NQR_line_MHz": 0.142}, "Mn": {"Vzz_1e21_V_per_m2": -0.37, "asymmetry": 0.0, "isotope": "55Mn", "quadrupole_coupling_size_MHz": 2.92, "highest_NQR_line_MHz": 0.877}, "I": {"Vzz_1e21_V_per_m2": 17.1, "asymmetry": 0.0, "isotope": "127I", "quadrupole_coupling_size_MHz": 285, "highest_NQR_line_MHz": 85.5}, "Cl1": {"Vzz_1e21_V_per_m2": 9.61, "asymmetry": 0.0, "Vzz_axis": "along c (towards a neighbouring Mn)", "isotope": "35Cl", "quadrupole_coupling_size_MHz": 19.0, "highest_NQR_line_MHz": 9.5}, "Cl2": {"Vzz_1e21_V_per_m2": 9.18, "asymmetry": 0.13, "Vzz_axis": "at right angles to c (towards a neighbouring Mn)", "isotope": "35Cl", "quadrupole_coupling_size_MHz": 18.1, "highest_NQR_line_MHz": 9.09}}}, "ground_state": {"method": "r²SCAN+U+rVV10", "program": "dft", "energy_above_hull_meV_per_atom": 2, "magnetic_order": "antiferromagnetic"}, "notes_on_the_results": {"notes": ["By Löwdin's projections, Cl1's p orbital along the axis of Vzz holds 1.82 electrons, and the two across it 1.95 each on average; Cl2's p orbital along the axis of Vzz holds 1.82 electrons, and the two across it 1.95 each on average. These counts move charge from anions to cations, so they compare only between sites with like neighbours, and to about 0.03 electron. In our tests an imbalance of under 0.2 electron followed the gradient poorly."]}, "run_times": {"this_property": ["r²SCAN+U+rVV10 single point with electric field gradients (24 atoms, 64 k-points, spin-polarised): 81 s on 16 vCPUs (Intel Xeon).", "r²SCAN+U+rVV10 single point (24 atoms, 64 k-points, spin-polarised): 64 s on 16 vCPUs (Intel Xeon).", "Together these used 39 vCPU-minutes."]}}